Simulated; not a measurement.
{"formula": "LiMnVF6", "space_group": "P4_2nm", "property": "electronic permittivity and Born charges", "method": {"name": "HSE06 perturbation theory, with the ions held, on the structure from r²SCAN+U (U = 1.7 eV on Mn and 1 eV on V), in its magnetic order", "program": "dft", "known_error": "In our tests of HSE06 on 15 magnetic insulators, beside four in which it gave no value or didn't finish, the electronic permittivity was typically 6% from the measured one, and no crystal's mean error was much over 10%, except in two compounds of Eu, whose values were 20 and 51% too high."}, "notes": ["The indices and the reflectance, at normal incidence, hold well below the gap and above the vibrations, and the polarisability is by Clausius and Mossotti's relation. A single permittivity is a mean over directions, and the single index and the reflectance follow from the mean electronic permittivity. The principal indices are listed lowest first, and the birefringence is their spread.", "Tensors have x along a and y in the plane of a and b, and a Born tensor is that of the atom at its site's listed position, with a row for each direction of the field. An element's sites are numbered in the structure's order.", "The structure's stability wasn't tested in HSE06.", "The remaining notes are on the crystal's structure and ground state.", "A real form can lie above another if it is made at high pressure or temperature. DFT can also misrank two forms, as r²SCAN puts rutile above anatase, and hcp Co above bcc.", "In our tests on five chlorides and bromides, the gap in r²SCAN with a U was up to 1.5 eV too narrow. We have tested no fluoride, whose gap may be several eV too narrow.", "r²SCAN+U can choose the wrong magnetic order, or give one to a crystal that really has none."], "values": {"electronic_permittivity": 2.29, "refractive_index": 1.51, "principal_refractive_indices": [1.507, 1.507, 1.53], "birefringence": 0.023, "reflectance_below_the_gap": 0.042, "electronic_polarisability_Å3_per_formula_unit": 7.54, "electronic_permittivity_tensor": [[2.27, 0, 0], [0, 2.27, 0], [0, 0, 2.34]], "born_charges_e": [{"site": "Li", "mean": 1.16, "tensor": [[1.14, -0.06, 0], [-0.06, 1.14, 0], [0, 0, 1.21]]}, {"site": "Mn", "mean": 2.39, "tensor": [[2.33, -0.14, 0], [-0.14, 2.33, 0], [0, 0, 2.53]]}, {"site": "V", "mean": 3.28, "tensor": [[3.24, -0.31, 0], [-0.31, 3.24, 0], [0, 0, 3.36]]}, {"site": "F1", "mean": -1.15, "tensor": [[-1.12, -0.44, -0.33], [-0.44, -1.12, -0.33], [-0.29, -0.29, -1.2]]}, {"site": "F2", "mean": -1.11, "tensor": [[-0.92, -0.26, 0.14], [-0.26, -0.92, 0.14], [0.16, 0.16, -1.49]]}, {"site": "F3", "mean": -1.16, "tensor": [[-1.31, -0.61, 0.15], [-0.61, -1.31, 0.15], [0.14, 0.14, -0.86]]}]}, "structure": {"cell": {"a": 4.722, "c": 9.403}, "sites": [["Li", "2a", 0, 0, 0], ["Mn", "2a", 0, 0, 0.334], ["V", "2a", 0, 0, 0.6678], ["F", "4c", 0.1885, 0.1885, 0.8274], ["F", "4c", 0.1965, 0.1965, 0.5129], ["F", "4c", 0.2108, 0.2108, 0.165]], "relaxed_in": "r²SCAN+U (U = 1.7 eV on Mn and 1 eV on V)", "starting_structure": "a measured one from the Crystallography Open Database"}, "ground_state": {"method": "r²SCAN+U", "program": "dft", "energy_above_hull_meV_per_atom": 8, "magnetic_order": "antiferromagnetic"}, "notes_on_the_results": {"notes": ["The remaining notes are on the crystal's structure and ground state.", "The crystal lies 8 meV per atom above another structure of this formula, a measured one (COD 4030184) in space group P321."]}, "run_times": {"this_property": ["HSE06 single point (18 atoms, 18 k-points, spin-polarised): 2.4 min on 16 vCPUs (AMD EPYC).", "HSE06 DFPT permittivity and Born charges with their ground state (18 atoms, 18 k-points, spin-polarised): 11 min on 16 vCPUs (AMD EPYC).", "Together these used 3.6 vCPU-hours."]}}